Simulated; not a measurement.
{"formula": "Mg16Al13", "space_group": "R3m", "property": "electric field gradients and quadrupole couplings", "method": {"name": "r²SCAN", "program": "dft", "known_error": "In our tests on 74 crystals, 83 quadrupole couplings of various elements lay typically 10% from the measured ones, and within 25% four times in five, though small ones can be far off."}, "caution": "Some of these results are doubtful; see the notes after them.", "values": {"sites": null}, "structure": {"cell": {"a": 14.668, "c": 9.147}, "sites": [["Mg", "3a", 0, 0, 0], ["Mg", "9b", 0.1001, 0.8999, 0.4964], ["Mg", "9b", 0.1163, 0.8837, 0.8881], ["Mg", "9b", 0.2011, 0.7989, 0.1176], ["Mg", "18c", 0.0396, 0.3603, 0.3636], ["Al", "3a", 0, 0, 0.3168], ["Al", "9b", 0.209, 0.791, 0.6086], ["Al", "9b", 0.2707, 0.7293, 0.3722], ["Al", "18c", 0.0009, 0.1839, 0.1857]], "relaxed_in": "r²SCAN", "starting_structure": "a calculated one from the Alexandria database"}, "ground_state": {"method": "r²SCAN", "program": "dft", "energy_above_hull_meV_per_atom": 12, "magnetic_order": "none"}, "notes_on_the_results": {"notes": ["The gradients are for atoms at rest. Vzz is the tensor's principal value of largest size, in 10²¹ V/m², and η its asymmetry. C_Q is the size of eQVzz/h, for ²⁷Al, which has spin 5/2 and Q = +146.6 mb (Stone, IAEA, INDC(NDS)-0833, 2021). A site's number counts its element's sites in the structure's order. None is given as a value, since a gradient at Al didn't settle.", "At Al1, Vzz = −0.86 along c (towards a neighbouring Mg) and η = 0, so ²⁷Al has C_Q = 3.06 MHz and its highest NQR line at 0.918 MHz.", "At Al2, Vzz = +0.21 at right angles to c and η = 0.59, so ²⁷Al has C_Q = 0.730 MHz and its highest NQR line at 0.207 MHz. A coarser mesh of k-points changes it by 11%.", "The gradient at Al3 didn't settle, since its Vzz of about −0.17 changes by 0.05 on a coarser mesh of k-points.", "At Al4, Vzz = +0.33 towards a neighbouring Mg and η = 0.86, so ²⁷Al has C_Q = 1.15 MHz and its highest NQR line at 0.312 MHz. A coarser mesh of k-points changes it by 16%.", "By Löwdin's projections, Al1's p orbital along the axis of Vzz holds 0.92 electrons, and the two across it 0.71 each on average; Al2's p orbital along the axis of Vzz holds 1.08 electrons, and the two across it 1.00 each on average; Al4's p orbital along the axis of Vzz holds 0.95 electrons, and the two across it 1.00 each on average. These counts move charge from anions to cations, so they compare only between sites with like neighbours, and to about 0.03 electron. In our tests such counts followed large changes of a gradient, but not always those of about 10%.", "Vzz at other sites: Mg1 −0.42, Mg2 +0.26, Mg3 +0.10, Mg4 +0.62, Mg5 +0.44 (with η = 0.92, so of unsure sign).", "At another element's site that isn't called unsure, a coarser mesh of k-points may change the gradient by up to a quarter, or by 0.04 × 10²¹ V/m² where it is small.", "The remaining notes are on the crystal's structure and ground state.", "Another structure of this formula, one from the Materials Project in space group Cm, lies 6 meV per atom below the crystal."]}, "run_times": {"this_property": ["r²SCAN single point with electric field gradients, 2 runs (29 atoms): 22 s (5×5×5 k-mesh) and 23 s (6×6×6 k-mesh) on 16 vCPUs (Intel Xeon).", "r²SCAN single point (29 atoms, 6×6×6 k-mesh): 45 s on 16 vCPUs (Intel Xeon).", "Together these used 24 vCPU-minutes."]}}